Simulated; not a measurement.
{"formula": "ScInS2", "space_group": "P6_3/mmc", "property": "Bader charges", "method": {"name": "r²SCAN, with Bader's analysis of the density", "program": "our DFT code", "known_error": "In our tests on over 100 crystals, our DFT code's and VASP's mean charges of an element differed by 0.01 e in the median, and by about 0.3 e at most, in perchlorates, where our DFT code's match a calculation with all the electrons."}, "notes": ["A Bader charge is not an oxidation state: in a salt it's usually smaller, and in an alloy it also counts how the atoms share the space.", "Our own script averages the atoms' charges, and gives any maximum of the density on a bond between two like atoms of a non-metal or metalloid to those atoms."], "values": {"mean_charges_e": {"Sc": 1.86, "In": 0.7, "S": -1.28}, "mean_basin_volumes_Å3": {"Sc": 10.2, "In": 25.7, "S": 27.1}}, "structure": {"cell": {"a": 3.738, "c": 14.89}, "sites": [["Sc", "2a", 0, 0, 0], ["In", "2c", "1/3", "2/3", 0.25], ["S", "4f", "1/3", "2/3", 0.5967]], "relaxed_in": "r²SCAN", "starting_structure": "a calculated one, made by putting other elements into a structure from the Materials Project or the Crystallography Open Database and relaxing it with the learned potential PET-OMat"}, "ground_state": {"method": "r²SCAN", "program": "our DFT code", "energy_above_hull_meV_per_atom": 42, "magnetic_order": "none"}, "notes_on_the_results": {"notes": ["The remaining notes are on the crystal's structure and ground state.", "At its size, the gap in r²SCAN is typically 20 to 40% too narrow, by our tests, and can be under half the real one."]}, "run_times": {"this_property": ["Our DFT code, r²SCAN single point with Bader charges (8 atoms, 300 k-points): 9 s on 4 vCPUs (AMD EPYC)."]}}